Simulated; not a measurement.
{"formula": "CsSm(SeO3)2", "space_group": "C2/c", "property": "relaxed structure and formation energy", "method": {"name": "r²SCAN", "program": "our DFT code", "known_error": "On compounds of trivalent lanthanides with 4f in the core in our tests, it missed measured volumes by 1.5% and five formation enthalpies by 0.1 eV per atom on average. Its competing phases and elements may have used any of our builds. Put on one zero, their energies agreed within 0.13 meV per atom in nine of ten, but about one magnetic run in fifty ended in another state."}, "notes": ["A learned potential took the relaxation's first steps, and DFT finished it. No distortion of lower symmetry was looked for, except any that an order of spins or orbitals brings, so the crystal may be unstable against one.", "The hull is built from a list of measured and predicted phases of these elements, in the same method. Most of those were relaxed by a learned potential and then loosely by DFT, which in a few left the potential's cell as it was.", "A label such as O1 counts that element's sites, in the structure's order.", "The formation energy is relative to bcc Cs, rhombohedral Sm, trigonal Se and O₂ molecules.", "Our list of phases has no other structure of this formula, so none was compared.", "Sm is calculated as trivalent, with its 4f electrons held in the core, so their moment and levels are left out. Its PAW file is pslibrary's, regenerated with an added f projector that was set by agreement with VASP.", "Holding 4f in the core leaves false steps in formation energy from one lanthanide to the next. In our tests against measurement, and relative to La₂O₃, the sesquioxides in plain r²SCAN are bound too weakly by 0.4 eV for each Pr, 0.25 for Nd and 0.1 for Sm, and too strongly by up to 0.1 for Tb to Er and 0.2 for Tm. Gd's and Lu's, with 4f in the valence, are 0.15 and 0.2 too weak on that scale. The steps are smaller in alloys. The energy above the hull mostly cancels these steps. A frozen 4f shell overstates the lanthanides' contraction. In our r²SCAN tests against measured cells, insulators' volumes were typically 2% too large with Pr or Nd and 1 to 2% too small with Dy to Tm, against 0.5% too large with Y, La or Lu. Sm's empty 4f level may really lie below the conduction band, and narrow the gap.", "The gap in r²SCAN is usually too narrow, unless a real 4f level lies inside it."], "structure": {"cell": {"a": 8.904, "b": 10.619, "c": 7.883, "beta": 109.5}, "sites": [["Cs", "4e", 0, 0.1613, 0.25], ["Sm", "4e", 0, 0.5551, 0.25], ["Se", "8f", 0.2096, 0.1214, 0.8052], ["O", "8f", 0.0909, 0.3921, 0.064], ["O", "8f", 0.1796, 0.2755, 0.7522], ["O", "8f", 0.2361, 0.0526, 0.6232]], "relaxed_in": "r²SCAN", "before_relaxation": {"source": "a calculated one from the Alexandria database", "space_group": "C2/c", "cell": {"a": 9.048, "b": 10.736, "c": 8.034, "beta": 110.13}, "sites": [["Cs", "4e", 0, 0.1631, 0.25], ["Sm", "4e", 0, 0.5568, 0.25], ["Se", "8f", 0.2109, 0.1202, 0.8033], ["O", "8f", 0.0891, 0.3933, 0.0633], ["O", "8f", 0.1798, 0.2755, 0.753], ["O", "8f", 0.2386, 0.0525, 0.6217]]}}, "values": {"formation_energy_eV_per_atom": -1.895, "energy_above_hull_meV_per_atom": 0, "band_gap_eV": 4.48, "gap_is_direct": false, "least_direct_gap_eV": 4.6, "density_g_per_cm3": 5.08, "volume_Å3_per_atom": 17.57, "magnetic_order_without_4f_moments": "none", "dimensions_of_bonding": 3, "is_polar": false, "nearest_neighbours_Å": {"Se–O": 1.69, "Sm–O": 2.4, "Cs–O": 2.94}, "neighbours": {"Cs": "8 O at 2.94 to 3.46 Å and 2 Se at 3.48 Å [2 more Se at 3.60 Å]", "Sm": "8 O (4 at 2.40, 2 at 2.50 and 2 at 2.57 Å)", "Se": "3 O (1 at 1.69, 1 at 1.70 and 1 at 1.74 Å) and 1 Cs at 3.48 Å", "O1": "1 Se at 1.74 Å, 2 Sm at 2.40 and 2.57 Å and 1 Cs at 3.10 Å", "O2": "1 Se at 1.69 Å, 1 Sm at 2.40 Å and 1 Cs at 2.94 Å", "O3": "1 Se at 1.70 Å, 1 Sm at 2.50 Å and 2 Cs at 3.21 and 3.46 Å"}, "lowest_mixture_of_other_formulas": [{"formula": "Sm2(SeO3)3", "space_group": "P-1", "share_of_atoms": 0.7, "formation_energy_eV_per_atom": -2.025, "structure_is_from": "the Materials Project"}, {"formula": "Cs2SeO3", "space_group": "Pnma", "share_of_atoms": 0.3, "formation_energy_eV_per_atom": -1.587, "structure_is_by_analogy": true}], "energy_above_that_mixture_meV_per_atom": -1}, "notes_on_the_results": {"notes": ["Through its 8 O, Sm shares edges with 2 Sm and 2 Se, and corners with 4 Se. Through its 3 O, Se shares an edge with 1 Sm, and corners with 2 Sm. That count leaves out Cs.", "The relaxed crystal is itself among the listed phases, one from Alexandria.", "No moments survive from a start with parallel spins.", "The band gap is indirect, from the zone-boundary point k = (0, 1, 0) to a point near k = (0.35, 0.34, −0.34). The least direct gap lies at the zone-boundary point k = (0, 1, 0). Here k is in the reciprocal axes of the conventional cell."]}, "run_times": {"relaxation_and_ground_state": ["The learned potential PET-OMat, first guess at the structure, which DFT may not use (20 atoms): 10 s on 4 vCPUs (Intel Xeon).", "Our DFT code, r²SCAN single point (20 atoms, 32 k-points, spin-polarised): 49 s on 4 vCPUs (Intel Xeon).", "Our DFT code, r²SCAN single point (20 atoms, 128 k-points): 17 s on 16 vCPUs (Intel Xeon).", "Our DFT code, r²SCAN relaxation (20 atoms, 32 k-points, 8 steps): 17 s on 16 vCPUs (Intel Xeon).", "Our DFT code, r²SCAN single point with band energies, 2 runs (20 atoms, 32 k-points): 10 s (bands at 73 k-points) and 11 s (bands at 45 k-points) on 16 vCPUs (Intel Xeon).", "Our DFT code, r²SCAN single point with band energies (20 atoms, 32 k-points, bands at 15 k-points): 12 s on 4 vCPUs (Intel Xeon).", "Together these used 19 vCPU-minutes."]}}